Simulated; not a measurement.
{"formula": "BaCr5S8", "space_group": "C2/m", "property": "a calculation that gave no result", "of": {"calculation": "small strains"}, "method": {"name": "small strains, for the crystal as relaxed in r²SCAN", "program": "The DFT code for the ground state"}, "notes": ["The remaining notes are on the crystal's structure and ground state.", "Without a U, r²SCAN can turn an insulating sulfide or selenide with moments into a metal, as r²SCAN did GaV₄S₈ in our tests, though most such metals had no gap in HSE06 either.", "r²SCAN can give a metal moments that are too large, or that the real one lacks, and can choose the wrong order.", "r²SCAN's large moments on Cr made several metals' volumes over 5% too large in our tests.", "r²SCAN puts the magnetic metals Cr, Fe and Co too low in energy beside many of their compounds, so this crystal's energy above the hull may be too high."], "caution": "The crystal's structure or ground state is in some doubt; see the notes after the results.", "structure": {"cell": {"a": 17.494, "b": 3.574, "c": 8.576, "beta": 105.42}, "sites": [["Ba", "2a", 0, 0, 0], ["Cr", "2d", 0, 0.5, 0.5], ["Cr", "4i", 0.1568, 0, 0.4711], ["Cr", "4i", 0.2056, 0, 0.8384], ["S", "4i", 0.0739, 0, 0.653], ["S", "4i", 0.2642, 0, 0.3445], ["S", "4i", 0.3359, 0, 0.0136], ["S", "4i", 0.4182, 0, 0.6856]], "relaxed_in": "r²SCAN", "starting_structure": "a calculated one from the Alexandria database"}, "ground_state": {"method": "r²SCAN", "program": "dft", "energy_above_hull_meV_per_atom": 23, "magnetic_order": "antiferromagnetic", "kind_of_order_is_decided_in_this_method": false}, "notes_on_the_results": {"notes": ["A strained cell's calculation didn't finish.", "The remaining notes are on the crystal's structure and ground state.", "The magnetic order is undecided, since the lowest states are too close to rank with confidence.", "The ground state's Fermi level lies about 0.1 eV above a gap of about 0.9 eV, with 2 electrons between them for every 28 atoms."]}, "run_times": {"this_calculation": ["r²SCAN relaxation in a fixed cell for the elastic constants, out of memory (28 atoms, 13×13×13 k-mesh, spin-polarised): 3.4 min on 32 vCPUs (Intel Xeon)."]}}